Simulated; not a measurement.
{"formula": "FeNi2PtN", "space_group": "P4/mmm", "property": "relaxed structure and formation energy", "method": {"name": "r²SCAN", "program": "dft", "known_error": "On magnetic metals in our tests, it missed measured formation enthalpies by 0.08 eV per atom and volumes by 2% on average. Its competing phases and elements may have used any of our builds. Put on one zero, their energies agreed within 0.13 meV per atom in nine of ten, but about one magnetic run in fifty ended in another state."}, "notes": ["A learned potential took the relaxation's first steps, and DFT finished it. No distortion of lower symmetry was looked for, except any that an order of spins or orbitals brings, so the crystal may be unstable against one.", "The values with spin–orbit coupling rest on a further run, with no atom moved and the spins started along c. All the others leave it out.", "The hull is built from a list of measured and predicted phases of these elements, in the same method. Most of those were relaxed by a learned potential and then loosely by DFT, which in a few left the potential's cell as it was.", "In our tests the cohesive energies of 22 transition metals missed by 0.4 eV per atom on average, and a compound carries its elements' errors in proportion.", "The states at the Fermi level are averaged over about 0.1 eV.", "Our list of phases has no other structure of this formula, so none was compared.", "r²SCAN can give a metal moments that are too large, or that the real one lacks, and can choose the wrong order."], "values": {"formation_energy_eV_per_atom": -0.167, "energy_above_hull_meV_per_atom": 30, "cohesive_energy_eV_per_atom": 5.05, "band_gap_eV": 0.0, "states_at_fermi_level_per_eV_per_atom": 0.51, "unenhanced_sommerfeld_coefficient_mJ_per_K2_per_mol_of_atoms": 1.19, "density_g_per_cm3": 11.52, "volume_Å3_per_atom": 11.02, "magnetic_order": "ferromagnetic", "kind_of_order_is_decided_in_this_method": true, "net_moment_μB_per_formula_unit": 4.3, "formation_energy_with_spin_orbit_eV_per_atom": -0.157, "band_gap_with_spin_orbit_eV": 0.0, "states_at_fermi_level_with_spin_orbit_per_eV_per_atom": 0.53, "dimensions_of_bonding": 3, "is_polar": false, "nearest_neighbours_Å": {"Ni–N": 1.89, "Fe–N": 1.92, "Fe–Pt": 2.68}, "neighbours": {"Fe": "2 N at 1.92 Å (180° apart), 4 Pt at 2.68 Å and 8 Ni at 2.70 Å", "Ni": "2 N at 1.89 Å (180° apart), 4 Ni at 2.68 Å, 4 Fe at 2.70 Å and 4 Pt at 2.70 Å", "Pt": "4 Fe at 2.68 Å and 8 Ni at 2.70 Å [cuboctahedron]", "N": "4 Ni at 1.89 Å and 2 Fe at 1.92 Å [NNi₄Fe₂ octahedron]"}, "shortest_distances_of_other_pairs_Å": {"Fe–Fe": 3.79, "Pt–Pt": 3.79}, "lowest_mixture_of_other_formulas": [{"formula": "FeNi2Pt", "space_group": "P4/mmm", "share_of_atoms": 0.8, "formation_energy_eV_per_atom": -0.242, "structure_is_from": "Alexandria"}, {"formula": "N2", "space_group": "Pa-3", "share_of_atoms": 0.2, "formation_energy_eV_per_atom": -0.016, "structure_is_from": "the Materials Project"}], "energy_above_that_mixture_meV_per_atom": 30}, "structure": {"cell": {"a": 3.787, "c": 3.842}, "sites": [["Fe", "1a", 0, 0, 0], ["Ni", "2e", 0, 0.5, 0.5], ["Pt", "1c", 0.5, 0.5, 0], ["N", "1b", 0, 0, 0.5]], "relaxed_in": "r²SCAN", "before_relaxation": {"source": "a calculated one from the Alexandria database", "space_group": "P4/mmm", "cell": {"a": 3.816, "c": 3.849}, "sites": [["Fe", "1a", 0, 0, 0], ["Ni", "2e", 0, 0.5, 0.5], ["Pt", "1c", 0.5, 0.5, 0], ["N", "1b", 0, 0, 0.5]]}}, "notes_on_the_results": {"notes": ["The formation energy is relative to ferromagnetic bcc Fe, ferromagnetic fcc Ni, fcc Pt and N₂ molecules."]}, "run_times": {"relaxation_and_ground_state": ["The learned potential PET-OMat, first guess at the structure, which DFT may not use (5 atoms): 12 s on 4 vCPUs (AMD EPYC).", "r²SCAN single point, 12 runs: from 6 s (5 atoms, 150 k-points, spin-polarised) to 21 s (10 atoms, 384 k-points, spin-polarised, light settings) on 4 vCPUs (AMD EPYC), summing to 2.4 min.", "r²SCAN single point, 3 runs (spin-polarised): from 15 s (10 atoms, 800 k-points) to 25 s (20 atoms, 392 k-points) on 16 vCPUs (AMD EPYC), summing to 59 s.", "r²SCAN relaxation (5 atoms, 686 k-points, spin-polarised, 6 steps): 13 s on 4 vCPUs (AMD EPYC).", "r²SCAN relaxation, 2 runs (spin-polarised, 5 steps): 28 s (10 atoms, 800 k-points) and 52 s (20 atoms, 196 k-points) on 16 vCPUs.", "r²SCAN single point with band energies (5 atoms, 1,458 k-points, bands at 322 k-points, spin-polarised): 12 s on 16 vCPUs (AMD EPYC).", "r²SCAN single point with density of states (5 atoms, 384 k-points, 3,072-point k-mesh for the density of states, spin-polarised): 19 s on 4 vCPUs (AMD EPYC).", "r²SCAN+SOC single point with density of states (5 atoms, 384 k-points, 3,072-point k-mesh for the density of states): 20 s on 16 vCPUs (AMD EPYC).", "Together these used 58 vCPU-minutes."]}}